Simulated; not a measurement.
{"formula": "RbLi7Si2O8", "space_group": "C2/m", "property": "effective masses", "method": {"name": "r²SCAN without spin–orbit coupling or phonons, as the bare bands' conductivity masses, averaged over each edge's carriers at 300 K", "program": "The DFT code and BoltzTraP2 26.3.1", "known_error": "We have no test on bands as narrow as its holes', whose masses depend strongly on the functional, and whose real carriers often hop as small polarons, while in our tests the electrons' masses of 12 semiconductors were 8% off HSE06's."}, "notes": ["A carrier's mass is the harmonic mean over directions.", "The distance to the next band is the least at one k-point, among the states within 0.1 eV of the edge.", "Coordinates of k are in the reciprocal axes of the conventional cell.", "The remaining notes are on the crystal's structure and ground state.", "The gap in r²SCAN is typically 20 to 30% too narrow, by our tests."], "structure": {"cell": {"a": 15.568, "b": 6.341, "c": 7.73, "beta": 90.54}, "sites": [["Rb", "4i", 0.2446, 0, 0.4689], ["Li", "2a", 0, 0, 0], ["Li", "2b", 0, 0.5, 0], ["Li", "4i", 0.0672, 0, 0.2897], ["Li", "4i", 0.3569, 0, 0.1343], ["Li", "8j", 0.0687, 0.2542, 0.633], ["Li", "8j", 0.1843, 0.2572, 0.1322], ["Si", "4i", 0.1468, 0, 0.861], ["Si", "4i", 0.4296, 0, 0.7066], ["O", "4i", 0.0522, 0, 0.7641], ["O", "4i", 0.1279, 0, 0.0697], ["O", "4i", 0.384, 0, 0.8975], ["O", "4i", 0.467, 0, 0.2506], ["O", "8j", 0.0984, 0.2831, 0.3944], ["O", "8j", 0.1965, 0.2172, 0.8063]], "relaxed_in": "r²SCAN", "starting_structure": "a calculated one from the Materials Project"}, "values": {"electron_mass_mₑ": 0.58, "electron_masses_by_direction_mₑ": {"at 13° from the normal to the ab plane": 0.56, "at 13° from a": 0.58, "along b": 0.6}, "electron_density_of_states_mass_mₑ": 0.57, "effective_density_of_conduction_states_at_300_K_per_cm3": 1.1e+19, "conduction_bottom_at": "Γ", "distance_to_the_next_conduction_band_eV": 1.12, "hole_mass_mₑ": 8.8, "hole_masses_by_direction_mₑ": {"at 2° from c": 6.2, "along b": 10, "at 2° from the normal to the bc plane": 12}, "hole_density_of_states_mass_mₑ": 10, "effective_density_of_valence_states_at_300_K_per_cm3": 8.2e+20, "valence_top_at": "near k = (0, 0.33, 0)", "distance_to_the_next_valence_band_eV": 0.0}, "ground_state": {"method": "r²SCAN", "program": "dft", "energy_above_hull_meV_per_atom": 0, "magnetic_order": "none"}, "run_times": {"this_property": ["r²SCAN single point with band energies, 5 runs (36 atoms, 30 k-points): from 14 s (bands at 50 k-points) to 57 s (bands at 320 k-points) on 16 vCPUs (AMD EPYC), summing to 3.0 min.", "r²SCAN single point with band energies (36 atoms, 30 k-points, bands at 1 k-point): 11 s on 4 vCPUs (AMD EPYC).", "BoltzTraP2, band interpolation and Boltzmann transport (36 atoms, 10 bands, 559 irreducible k-points): 6 s on 4 vCPUs (AMD EPYC).", "Together these used 50 vCPU-minutes."]}}